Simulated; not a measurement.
{"film": "amorphous Ga–Zn oxide (Ga:Zn = 1:5)", "defect": "one added H", "method": "Plane-wave PAW DFT in VASP 6.6.1, with the potentials In_d, Ga_d_GW, Zn, O and H, at 450 eV, in a periodic amorphous cell of about 72 metal atoms, made self-consistent at the one k-point (¼, ¼, ¼). Each run begins with a rough one in PBEsol, which in a charged cell gives a BRMIX warning, as it starts from neutral atoms. Every run is a single point at a structure that r²SCAN relaxed in our DFT code, in a cell that a learned potential had quenched. A defect's structure is a minimum from a search about one site. It needn't be the lowest there, nor its charge the stable one. The cell has one defect for about 100 O, and a uniform background cancels any charge. Its O are matched to the perfect film's by the least movement, which also names any vacant site, and a distance from the defect is from the nearest of that site and its H. r²SCAN and LAK are meta-GGAs, and HSE06 is a screened hybrid. A quadrupole coupling, as NMR sees it, is C_Q = eQV_zz/h, where V_zz is the largest principal value in size of the electric field gradient at the nucleus, with the atoms at rest and no spin. η is that tensor's asymmetry, from 0 to 1, and near 1 the sign of C_Q means little. Q is 2.85783 for ²H, −25.58 for ¹⁷O, 772 for ¹¹⁵In, 107 for ⁷¹Ga and 122 for ⁶⁷Zn, in mb (Pyykkö, Mol. Phys. 116, 1328, 2018), the last good to 8%. The cores are frozen, so their polarisation is left out. The atoms described are any H, any hydroxyl's O, the nearest metal to any H on metal and, where electrons are trapped, the nearby metal or pair of metals whose spheres gain most s electrons in r²SCAN. Beside an H, those must also match the metals that hold the electrons in our DFT code. If that leaves no O or no metal, the most changed one is added, which is that within 4 Å whose 1s level the defect moves most, up or down. In, Ga and Zn count as bonded to O within 2.65, 2.35 and 2.5 Å, and to H within 2.45, 2.2 and 2.25, and H to O within 1.3.", "film's_making": "The film is modelled by 7 cubic, periodic and stoichiometric cells of 150 atoms, with no surface and no hydrogen of their own. A learned potential cooled each from a melt, at 30 K/ps from 1,900 to 700 K, at no pressure. Most compositions were cooled more slowly, but those like this one then tend to crystallise. 1 more of this film's cells was dropped for beginning to crystallise. r²SCAN relaxed the cells to zero pressure, though a cube keeps a shear stress of about 1 GPa, and aged them: it put a vacancy (neutral, and +2) or a proton at each O, or a hydride beside each metal atom, relaxed, undid that and relaxed again, and kept any form that was over 0.04 eV lower with no O–O or metal–metal bond. A wider search can still find lower ones. A sputtered or ALD film isn't made so, and its structure may differ.", "known_errors": "Against PySCF's r²SCAN with all electrons in 11 small molecules, the gradients at In, Ga and Zn were on average 10 to 12% too small with the usual potentials, and 2 to 4% with semicore ones, which free the next s and p shells. With either they were about 4% too small at O, and 3% too large at H. In four cells of amorphous InGaZnO₄, semicore potentials raised In's by 10%, Ga's by 9% and Zn's by 4%. No value here is corrected for that. In five defects' cells with the usual potentials, a cutoff of 600 eV or four k-points moved an element's in r²SCAN by under 1% on average. No larger cell was tried, and no second code has repeated a film.", "lab_check": "Against seven measured couplings of Zn, Ga and O in crystalline oxides and hydroxides, r²SCAN's median miss was 20%, which misses our bar of 15%, LAK's 20% and HSE06's 18%. r²SCAN's were 20 to 26% too small at three Ga, 43% at the one Zn, and up to 17% too large at three O. With semicore potentials, which we tried afterwards, its median miss was 18%. We found none at In or H, or in a film.", "series": "Quadrupole couplings: added H atoms in amorphous Ga–Zn oxide (Ga:Zn = 1:5)", "cell": {"name": "cell 7, site 131", "atoms_with_no_defect": "Ga12 Zn60 O78", "side_Å": 12.29, "film's_density_g/cm³": 5.27}, "charge": "−1", "hydrogen_is": "a hydroxyl", "atoms_within_4_Å_of_the_defect_or_described_below,_by_their_numbers_in_this_cell,_xyz_in_Å": "H 150: 0.00 0.00 0.00; O 133: 0.06 -0.72 -0.65; O 137: 0.65 1.53 1.38; Ga 6: 1.33 -1.93 0.01; Zn 17: -1.46 -2.20 -0.22; Zn 57: -1.13 2.19 1.07; Ga 1: 2.31 1.33 0.60; O 77: 1.33 -1.59 1.82; O 102: -1.70 -1.78 1.70; O 115: -2.44 -0.89 -1.68; O 73: -2.72 1.24 0.85; O 131: 0.25 -3.38 -0.11; Ga 9: -3.39 0.15 -0.46; Ga 4: -0.25 -2.03 2.75; Ga 5: 3.19 0.09 -1.27; O 111: 2.93 -1.78 -0.83; Ga 7: -1.53 -0.32 -3.23; O 81: -0.14 0.78 -3.60; O 89: -0.69 3.79 0.01; O 130: 3.34 0.66 1.99", "about_this_form": ["Its H is bonded as at charge +1, and metals nearby trap the two further electrons. Except in Ga-rich films with no In, such forms nearly always lie over their site's form at +1 in HSE06, even with the Fermi level at the conduction edge."], "nuclei": [{"nucleus": "²H of atom 150", "is": "a hydroxyl's H", "neighbours_(and_how_many_O_each_metal_has)": "nearest O at 0.971 and 2.17 Å; its O has Ga at 1.87 Å (4 O), Zn at 2.16 Å (5 O)", "C_Q_MHz": {"r²SCAN": 0.283, "LAK": 0.283, "HSE06": 0.284}, "η": {"r²SCAN": 0.05, "LAK": 0.05, "HSE06": 0.05}}, {"nucleus": "¹⁷O of atom 133", "is": "a hydroxyl's O", "neighbours_(and_how_many_O_each_metal_has)": "Ga at 1.87 Å (4 O), Zn at 2.16 Å (5 O); H at 0.971 Å", "from_the_defect_Å": 0.97, "in_the_perfect_film": "Ga at 1.87 Å (4 O), Ga at 1.90 Å (4 O), Ga at 1.92 Å (4 O)", "moved_from_there_Å": 1.82, "in_the_perfect_film_in_r²SCAN": {"C_Q_MHz": 4.42, "η": 0.44}, "C_Q_MHz": {"r²SCAN": -6.64, "LAK": -6.85, "HSE06": -6.69}, "η": {"r²SCAN": 0.5, "LAK": 0.45, "HSE06": 0.52}}, {"nucleus": "⁷¹Ga of atom 1", "is": "a metal with a share of the trapped electrons", "neighbours": "O at 1.84, 1.86 and 1.95 Å; nearest metal Ga at 2.41 Å", "from_the_defect_Å": 2.73, "in_the_perfect_film": "O at 1.79, 1.81, 1.87 and 1.93 Å; nearest metal Zn at 3.13 Å", "moved_from_there_Å": 0.4, "s_electrons_gained_in_r²SCAN": 0.1, "in_the_perfect_film_in_r²SCAN": {"C_Q_MHz": -22.7, "η": 0.66}, "C_Q_MHz": {"r²SCAN": -23.1, "LAK": -24.5, "HSE06": -24.7}, "η": {"r²SCAN": 0.9, "LAK": 0.84, "HSE06": 0.86}}, {"nucleus": "⁷¹Ga of atom 5", "is": "a metal with a share of the trapped electrons", "neighbours": "O at 1.83, 1.94 and 1.94 Å; nearest metal Ga at 2.41 Å", "from_the_defect_Å": 3.44, "in_the_perfect_film": "O at 1.80, 1.86, 1.90 and 1.93 Å; nearest metal Ga at 2.78 Å", "moved_from_there_Å": 0.51, "s_electrons_gained_in_r²SCAN": 0.09, "in_the_perfect_film_in_r²SCAN": {"C_Q_MHz": 34.3, "η": 0.47}, "C_Q_MHz": {"r²SCAN": 27.9, "LAK": 28.8, "HSE06": 29.2}, "η": {"r²SCAN": 0.5, "LAK": 0.56, "HSE06": 0.53}}], "other_atoms_within_4_Å": {"columns": "the atom (and its neighbours), its distance from the defect in Å, C_Q in MHz in the perfect film in r²SCAN, the same here in r²SCAN, LAK and HSE06, and η here in r²SCAN", "rows": ["O 137 (GaZn2) 2.17 -3.75 4.70 4.42 4.83 0.64", "Ga 6 (4 O) 2.34 28.7 -13.1 -13.4 -13.8 0.57", "Zn 17 (5 O, was 4 O) 2.65 -12.6 -15.3 -15.5 -15.6 0.43", "Zn 57 (4 O) 2.69 25.2 23.4 23.8 23.9 0.95", "O 77 (Ga2Zn) 2.76 5.48 5.58 5.25 5.73 0.72", "O 102 (GaZn2) 2.99 5.00 5.07 4.62 5.27 0.49", "O 115 (Ga2Zn2, was Ga2Zn) 3.09 4.70 4.16 4.02 4.25 0.92", "O 73 (GaZn2) 3.11 5.26 5.47 5.15 5.62 0.36", "O 131 (GaZn3) 3.39 3.81 1.86 1.74 1.94 0.70", "Ga 9 (4 O) 3.43 9.4 11.7 11.7 12.2 0.47", "Ga 4 (4 O) 3.43 12.9 11.2 11.2 11.8 1.00", "O 111 (Ga3) 3.53 4.67 5.08 4.82 5.25 0.60", "Ga 7 (4 O) 3.59 -12.7 -17.6 -17.6 -18.5 0.88", "O 81 (GaZn2, was GaZn3) 3.69 3.51 4.17 3.91 4.30 0.49", "O 89 (Zn4) 3.85 -2.14 -2.51 -2.43 -2.55 0.85", "O 130 (GaZn2) 3.94 3.82 4.64 4.35 4.85 0.31"]}, "run_times": ["r²SCAN ground state, with core levels and field gradients, in VASP, 2 runs (150 to 151 atoms): 501 to 529 s each on 16 vCPUs (AMD EPYC, Intel Xeon).", "LAK ground state, with core levels and field gradients, in VASP (151 atoms): 679 s on 16 vCPUs (AMD EPYC).", "HSE06 ground state, with core levels and field gradients, in VASP (151 atoms): 2,538 s on 16 vCPUs (Intel Xeon)."]}